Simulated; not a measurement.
{"formula": "SrAg2ScF8", "space_group": "P-1", "property": "altermagnetism and spin splitting", "method": {"name": "r²SCAN", "program": "dft", "known_error": "Its classing of a given order agreed with a second analysis for all 137 antiferromagnets in our tests, so it is as sure as the calculated order and structure."}, "notes": ["These values belong to the calculated collinear order, which may well not be the real one, and another order would have others.", "The remaining notes are on the crystal's structure and ground state.", "r²SCAN can choose the wrong magnetic order, or give one to a crystal that really has none."], "caution": "The crystal's structure or ground state is in some doubt; see the notes after the results.", "values": {"is_altermagnet": false, "largest_spin_moment_within_a_sphere_μB": 0.33}, "structure": {"cell": {"a": 4.282, "b": 5.443, "c": 7.325, "alpha": 91.36, "beta": 89.89, "gamma": 95.05}, "sites": [["Ag", "2i", 0.4892, 0.4977, 0.744], ["Sr", "1a", 0, 0, 0], ["Sc", "1b", 0, 0, 0.5], ["F", "2i", 0.0722, 0.7738, 0.2818], ["F", "2i", 0.0707, 0.7727, 0.7096], ["F", "2i", 0.4171, 0.2258, 0.5052], ["F", "2i", 0.4967, 0.2609, 0.0057]], "relaxed_in": "r²SCAN", "starting_structure": "a calculated one from the Alexandria database"}, "ground_state": {"method": "r²SCAN", "program": "dft", "energy_above_hull_meV_per_atom": 63, "magnetic_order": "antiferromagnetic", "kind_of_order_is_decided_in_this_method": false}, "notes_on_the_results": {"notes": ["In the calculated order, spins are parallel out to 4.28 Å, and opposed in all of the Ag–Ag pairs at 5.44 Å and in none at 5.51 Å. The real crystal's pattern can be another.", "It isn't an altermagnet, since a translation takes one spin's atoms to the other's, which makes the two spins' bands the same at every k-point. None of the orders that were searched is one.", "The remaining notes are on the crystal's structure and ground state.", "The magnetic order is undecided, since the lowest states are too close to rank with confidence.", "The gap depends on the order: in r²SCAN and on the same k-points, another state, with a net moment of 1.0 μB per formula unit, has a gap that is 0.11 eV narrower.", "Without a U, the gap in r²SCAN of a compound with moments on an open d shell can be several times too narrow."]}}